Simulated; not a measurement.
{"formula": "CuMoSbO6", "space_group": "P4_2nm", "property": "effective masses", "method": {"name": "r²SCAN+U without spin–orbit coupling or phonons, as the bare bands' conductivity masses, averaged over each edge's carriers at 300 K", "program": "The DFT code and BoltzTraP2 26.3.1"}, "notes": ["A carrier's mass is the harmonic mean over directions.", "The distance to the next band is the least at one k-point, among the states within 0.1 eV of the edge.", "A density-of-states mass is that of one band with both spins which would hold as many carriers.", "Spin–orbit coupling on its heavy atoms can change the masses markedly.", "The moments are held in their order, which a real crystal may have lost at 300 K. Another order, even of nearly the same energy, can halve or double a heavy mass.", "These masses can depend strongly on the U, and with the same U two codes differed by a quarter in one of our tests. Real carriers in such a crystal may hop as small polarons, which are left out.", "Coordinates of k are in the reciprocal axes of the conventional cell.", "The remaining notes are on the crystal's structure and ground state.", "r²SCAN binds monovalent Cu in oxides too weakly against divalent Cu and the metal, by about 0.1 eV for each Cu atom in our test against measurement. So it makes Cu₂O unstable against CuO and Cu, though the real one is stable.", "The gap in r²SCAN+U may be too narrow, but a U on Mo or W can also open a gap in a crystal that is really a metal.", "r²SCAN+U can choose the wrong magnetic order, or give one to a crystal that really has none."], "caution": "Some of these results are doubtful; see the notes after them.", "values": {"electron_mass_mₑ": 2.2, "electron_masses_by_direction_mₑ": {"in the ab plane": 1.7, "along c": 6.2}, "electron_density_of_states_mass_mₑ": 1.9, "effective_density_of_conduction_states_at_300_K_per_cm3": 6.4e+19, "conduction_bottom_at": "near k = (0.5, 0.5, 0.33)", "distance_to_the_next_conduction_band_of_its_spin_eV": 0.0, "distance_to_the_conduction_bottom_of_the_other_spin_eV": 1.12, "hole_mass_mₑ": 6.4, "hole_masses_by_direction_mₑ": {"in the ab plane": 5.2, "along c": 12}, "hole_density_of_states_mass_mₑ": 7.4, "effective_density_of_valence_states_at_300_K_per_cm3": 5.1e+20, "valence_top_at": "near k = (0.5, 0.14, 0.5)", "distance_to_the_next_valence_band_of_its_spin_eV": 0.0, "distance_to_the_valence_top_of_the_other_spin_eV": 0.6}, "structure": {"cell": {"a": 4.576, "c": 9.474}, "sites": [["Cu", "2a", 0, 0, 0], ["Mo", "2a", 0, 0, 0.3344], ["Sb", "2a", 0, 0, 0.6651], ["O", "4c", 0.1948, 0.1948, 0.4983], ["O", "4c", 0.1998, 0.1998, 0.1727], ["O", "4c", 0.2066, 0.2066, 0.8227]], "relaxed_in": "r²SCAN+U (U = 2.7 eV on Mo)", "starting_structure": "a calculated one from the Alexandria database"}, "ground_state": {"method": "r²SCAN+U", "program": "dft", "energy_above_hull_meV_per_atom": 13, "magnetic_order": "ferrimagnetic"}, "notes_on_the_results": {"notes": ["HSE06 puts the conduction bottom near k = (0.5, 0.14, 0.5), so the electrons' masses may differ from these.", "HSE06 puts the valence top at A, so the holes' masses may differ from these.", "The gap of these bands, 0.57 eV, is well under HSE06's, 2.19, but HSE06 can overstate the gaps of such compounds, so either may be the nearer.", "The real crystal may be a metal, without these band edges."], "on_the_method": {"known_error": "We have no test on magnets or on bands as narrow as its holes', whose masses depend strongly on the functional and the U, and whose real carriers often hop as small polarons."}}, "run_times": {"this_property": ["r²SCAN+U single point with band energies, 6 runs (18 atoms, 200 k-points, spin-polarised): from 24 s (bands at 8 k-points) to 85 s (bands at 320 k-points) on 16 vCPUs (AMD EPYC), summing to 5.8 min.", "r²SCAN+U single point with band energies (18 atoms, 200 k-points, bands at 1 k-point, spin-polarised): 75 s on 4 vCPUs (AMD EPYC).", "BoltzTraP2, band interpolation and Boltzmann transport (18 atoms, 4 bands, 369 irreducible k-points): 20 s on 4 vCPUs (AMD EPYC).", "Together these used 1.7 vCPU-hours."]}}